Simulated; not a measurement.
{"formula": "Rb2SiAs2", "space_group": "Ibam", "property": "Seebeck coefficient against doping and temperature", "of": {"carriers": "holes"}, "method": {"name": "Boltzmann equation at a constant relaxation time, on HSE06's bands with spin–orbit coupling, as our own script fitted them to its levels and r²SCAN's", "program": "The DFT code and BoltzTraP2 26.3.1", "known_error": "In our only tests with gaps over 1 eV in r²SCAN, on three oxides and TiCoSb, whose gaps reach 2.2 eV, it fell short of all 14 measured coefficients, typically by a third."}, "notes": ["BoltzTraP2 interpolated the bands from 358 k-points that symmetry leaves distinct, and misses further points near the edges by about 2 meV.", "Each mass is that of one parabolic band with as many holes and the same conductivity or Seebeck coefficient.", "While one sign of carrier conducts, the coefficient depends on how the relaxation time changes with energy, and not on its length. The second set of values has scattering in proportion to the density of states, which in doped crystals missed measurements by more, nearly always falling short, and sometimes had the wrong sign.", "Doping only moves the Fermi level in the static crystal's bands, which is crude at 10²¹ per cm³. Phonon drag and polarons are left out, and whether the crystal can be so doped or so heated isn't calculated.", "The remaining notes are on the crystal's structure and ground state.", "The gap in r²SCAN+rVV10 is typically 20 to 30% too narrow, by our tests."], "caution": "Some of these results are doubtful; see the notes after them.", "values": {"net_doping_per_cm3": [1e+18, 1e+19, 1e+20, 1e+21], "seebeck_coefficient_microvolt_per_K": {"300 K": [502, 307, 135, 50], "600 K": [611, 414, 226, 80], "900 K": [669, 471, 277, 102]}, "seebeck_coefficient_with_scattering_by_density_of_states_microvolt_per_K": {"300 K": [441, 247, 79, 43], "600 K": [537, 340, 155, 67], "900 K": [602, 405, 215, 80]}, "seebeck_coefficient_by_axis_microvolt_per_K": {"a": {"300 K": [492, 296, 117, -21], "600 K": [568, 370, 177, 9], "900 K": [617, 419, 224, 75]}, "b": {"300 K": [493, 297, 120, -14], "600 K": [572, 374, 181, 1], "900 K": [612, 414, 217, 24]}, "c": {"300 K": [507, 312, 143, 60], "600 K": [626, 428, 242, 90], "900 K": [684, 486, 292, 110]}}, "conductivity_over_relaxation_time_1e18_per_ohm_m_s": {"300 K": [0.032, 0.31, 2.9, 20], "600 K": [0.027, 0.26, 2.5, 19], "900 K": [0.023, 0.23, 2.2, 17]}, "conductivity_over_relaxation_time_by_axis_1e18_per_ohm_m_s": {"a": {"300 K": [0.011, 0.11, 1.0, 2.6], "600 K": [0.0079, 0.078, 0.69, 2.3], "900 K": [0.0053, 0.053, 0.48, 2.2]}, "b": {"300 K": [0.02, 0.19, 1.7, 5.2], "600 K": [0.014, 0.14, 1.2, 4.4], "900 K": [0.0094, 0.093, 0.84, 3.7]}, "c": {"300 K": [0.064, 0.63, 6.1, 52], "600 K": [0.058, 0.58, 5.7, 50], "900 K": [0.053, 0.53, 5.2, 46]}}, "undoped_seebeck_coefficient_microvolt_per_K": {"900 K": -168}, "undoped_seebeck_coefficient_with_scattering_by_density_of_states_microvolt_per_K": {"900 K": 77}, "undoped_seebeck_coefficient_by_axis_microvolt_per_K": {"a": {"900 K": -678}, "b": {"900 K": 219}, "c": {"900 K": -109}}, "undoped_conductivity_over_relaxation_time_1e18_per_ohm_m_s": {"900 K": 0.00021}, "undoped_conductivity_over_relaxation_time_by_axis_1e18_per_ohm_m_s": {"a": {"900 K": 0.0001}, "b": {"900 K": 6.2e-05}, "c": {"900 K": 0.00046}}, "undoped_carriers_of_each_sign_per_cm3": {"900 K": 4000000000000000.0}, "fermi_level_below_the_valence_band_top_eV": {"300 K": [-0.09, -0.02, 0.06, 0.23], "600 K": [-0.24, -0.12, 0.02, 0.22], "900 K": [-0.41, -0.23, -0.05, 0.21]}, "conductivity_mass_in_electron_masses": {"300 K": [0.89, 0.9, 0.96, 1.4], "600 K": [1.1, 1.1, 1.1, 1.5], "900 K": [1.2, 1.2, 1.3, 1.6]}, "seebeck_mass_in_electron_masses": {"300 K": [1.1, 1.1, 1.1, 1.7], "600 K": [1.2, 1.2, 1.3, 1.4], "900 K": [1.3, 1.3, 1.3, 1.2]}, "highest_power_factor_over_relaxation_time_1e10_W_per_m_K2_s": {"300 K": 5.9, "600 K": 16, "900 K": 23}, "doping_at_that_power_factor_per_cm3": {"300 K": 6e+20, "600 K": 4e+20, "900 K": 4e+20}, "seebeck_coefficient_at_that_power_factor_microvolt_per_K": {"300 K": 65, "600 K": 137, "900 K": 164}, "with_a_coefficient_of_at_least_100_microvolt_per_K": {"highest_power_factor_over_relaxation_time_1e10_W_per_m_K2_s": {"300 K": 5.4}, "doping_at_that_power_factor_per_cm3": {"300 K": 2e+20}, "seebeck_coefficient_at_that_power_factor_microvolt_per_K": {"300 K": 102}}, "gap_of_these_bands_eV": 1.71}, "structure": {"cell": {"a": 7.221, "b": 13.758, "c": 6.374}, "sites": [["Rb", "8j", 0.1618, 0.3549, 0], ["Si", "4a", 0, 0, 0.25], ["As", "8j", 0.162, 0.0966, 0]], "relaxed_in": "r²SCAN+rVV10", "starting_structure": "a calculated one from the Materials Project"}, "ground_state": {"method": "r²SCAN+rVV10", "program": "dft", "energy_above_hull_meV_per_atom": 0, "magnetic_order": "none"}, "notes_on_the_results": {"notes": ["The bands are r²SCAN's, corrected by a fit to HSE06's own levels at 36 k-points. Near the edges the fit misses a point that is left out of it by about 2 meV, on average.", "The bands have a gap of 1.71 eV, against a gap of 1.35 eV in r²SCAN with spin–orbit coupling.", "Within 0.3 eV of their top, the valence bands have maxima at the zone-boundary point k = (0, 1, 0) (one valley). Here k is in the reciprocal axes of the conventional cell. Valleys with a barrier of under 15 meV between them count as one.", "The undoped values hang on the gap, and the coefficient above all on the assumption that electrons and holes have the same relaxation time. At 900 K the two sets disagree even in its sign, so the bands alone don't settle it. At 900 K they hold only for a perfect crystal, since a real one's defects can outnumber so few carriers. At 900 K the coefficient can be tens of μV/K off, since the sums count no state over 18 kT from the Fermi level. At 300 and 600 K the gap is too wide for the sums to give them.", "The values without an axis are for grains of all orientations side by side. It can conduct under 5% as well along a as it does at best, so the coefficient there is of little use.", "The highest power factor is sought among the dopings of 10¹⁷ to 10²¹ per cm³ that give the coefficient the carriers' own sign, and leave the Fermi level within 0.5 eV of the gap. At 300 K its coefficient is under 100 μV/K in size, so the carriers' own conduction of heat would leave a poor thermoelectric."]}, "run_times": {"this_property": ["r²SCAN single point, 2 runs (10 atoms): 8 s (32 k-points) and 8 s (135 k-points) on 4 vCPUs (AMD EPYC).", "r²SCAN single point with band energies, 2 runs (10 atoms, 32 k-points): 6 s (bands at 16 k-points) and 12 s (bands at 61 k-points) on 4 vCPUs (AMD EPYC).", "r²SCAN+SOC single point with band energies, 7 runs (10 atoms, 32 k-points): from 5 s (bands at 4 k-points) to 43 s (bands at 30 k-points) on 16 vCPUs, summing to 2.5 min.", "Gaussian-process model of a hybrid's correction to the bands, 3 runs: 1 s each on 4 vCPUs (Intel Xeon), summing to 3 s.", "HSE06+SOC single point with band energies, 2 runs (10 atoms, 16 k-points, light settings): 47 s (bands at 12 k-points) and 89 s (bands at 18 k-points) on 16 vCPUs (AMD EPYC).", "BoltzTraP2, band interpolation and Boltzmann transport (10 atoms, 8 bands, 358 irreducible k-points): 4 s on 4 vCPUs (Intel Xeon).", "BoltzTraP2, band interpolation and search for valleys (10 atoms, 8 bands, 358 irreducible k-points): 2 s on 4 vCPUs (Intel Xeon).", "Together these used 79 vCPU-minutes."]}}